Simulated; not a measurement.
{"formula": "HfNb2Al", "space_group": "P2_1/m", "property": "Bader charges", "method": {"name": "r²SCAN, with Bader's analysis of the density", "program": "our DFT code", "known_error": "In our tests on over 100 crystals, our DFT code's and VASP's mean charges of an element differed by 0.01 e in the median, and by about 0.3 e at most, in perchlorates, where our DFT code's match a calculation with all the electrons."}, "notes": ["Sites are numbered by element in the order of the structure's list, and are given only where an element's atoms differ by 0.05 e or more.", "A Bader charge is not an oxidation state: in a salt it's usually smaller, and in an alloy it also counts how the atoms share the space.", "Our own script averages the atoms' charges, and gives any maximum of the density on a bond between two like atoms of a non-metal or metalloid to those atoms.", "Electrons between the atoms, as in an electride, count as an atom's unless the density has a maximum there.", "The values leave out spin–orbit coupling."], "structure": {"cell": {"a": 3.413, "b": 4.34, "c": 10.241, "beta": 99.55}, "sites": [["Hf", "2e", 0.1953, 0.25, 0.3923], ["Nb", "2e", 0.5657, 0.25, 0.132], ["Nb", "2e", 0.9462, 0.25, 0.892], ["Al", "2e", 0.3387, 0.25, 0.6761]], "relaxed_in": "r²SCAN", "starting_structure": "a calculated one from the Alexandria database"}, "values": {"mean_charges_e": {"Hf": 1.04, "Nb": -0.02, "Al": -0.99}, "charges_of_unlike_sites_e": {"Nb1": 0.01, "Nb2": -0.06}, "mean_basin_volumes_Å3": {"Hf": 17.8, "Nb": 18.3, "Al": 20.3}}, "ground_state": {"method": "r²SCAN", "program": "our DFT code", "energy_above_hull_meV_per_atom": 55, "magnetic_order": "none"}, "notes_on_the_results": {"notes": ["The remaining notes are on the crystal's structure and ground state.", "The crystal's structure is within 0.1 Å of space group Cmcm."]}, "run_times": {"this_property": ["Our DFT code, r²SCAN single point with Bader charges (8 atoms, 576 k-points): 19 s on 16 vCPUs (AMD EPYC)."]}}